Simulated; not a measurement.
{"material": "amorphous Ge₁₉Te₈₁", "family": "selector and phase-change alloys", "design": {"base": "Te", "second": "Ge", "second_percent": 19, "third": null, "third_percent": 0, "fourth": null, "fourth_percent": 0}, "nominal_atomic_percent": {"Ge": 19.0, "Te": 81.0}, "method": "One cell of this glass, which learned potentials quenched from the melt and DFT then relaxed. One cell's values scatter about the glass's. The melts were cooled under a load, which was chosen to bring six trial glasses near their measured densities. So fast a quench leaves more disorder than a real glass has, and the composition may really crystallise or unmix. VASP then calculated the cells in r²SCAN+rVV10 at one k-point, without spin. A cell counts as relaxed if no force is over 0.15 eV/Å. A learned potential proposes how the ions follow a strain or a field, and directions in which it slides are pinned. That can leave one cell's modulus a fifth too high. The moduli are Voigt's averages, an upper bound. Neighbours are counted within 0.4 Å of the sum of their covalent radii but not across four-membered rings, and their means are over the atoms. The mean bond length averages each kind of bond's median. The formation energy is from the elements' crystals and molecules, whose runs had their own cutoff and k-meshes, with no correction. The electrons' responses are plain r²SCAN's. The spectrum is of independent electrons on a finer mesh, with the empty bands raised by HSE06's shift. Tauc's line is fitted where α is 100,000 to 400,000 per cm. The index is at 1550 nm, from that spectrum alone. The index leaves out the defects' absorption, below the Tauc gap or under 0.25 eV in r²SCAN. A nearly gapless cell's index can be a fifth from the others'.", "check_against_measurements": {"summary": "Against measurements on chalcogenide films and glasses, this method's mean error, and its root-mean-square error in a change, were: density 3% low and 4% (32 cases, and 1 with no value); Young's modulus 14% low and 20% (32 cases); index 7% high and 11% (18 cases); dielectric constant κ 4% high and 24% (8 cases, and 2 with no value); Tauc gap 22% low and 29% (27 cases). Over amorphous materials of all sorts, they were 1% high and 2% for 50 bond lengths, and 1% high and 13% for 53 coordination numbers. Between like materials the Tauc gap did no better than predicting no change. There were too few cases to judge dielectric constant κ. No formation energy or thermal conductivity was compared.", "properties": {"density": {"bar": "met", "least_change_taken_as_resolved": "10%"}, "Young's modulus": {"bar": "missed, with an error in a change of 20%, against a bar of 13% and 44% for predicting no change", "least_change_taken_as_resolved": "22%"}, "refractive index": {"bar": "missed, with an error in a change of 11%, against a bar of 3.5% and 22% for predicting no change", "least_change_taken_as_resolved": "13%"}, "mean bond length": {"bar": "missed, with an error in a change of 2.7% among films, against a bar of 2% and 22% for predicting no change", "least_change_taken_as_resolved": "4%"}, "mean coordination number": {"bar": "missed, with an error in a change of 13% (15% among films), against a bar of 10% and 69% for predicting no change", "least_change_taken_as_resolved": "17%"}}, "failed": {"Tauc gap, between like materials": "an error in a change of 29%, against a bar of 9% and 24% for predicting no change"}}, "atoms_in_the_cell": {"Ge": 19, "Te": 81}, "density_g_per_cm3": 5.54, "youngs_modulus_gpa": 19.61, "mean_coordination": 2.54, "mean_bond_length_angstrom": 2.728, "formation_energy_ev_per_atom": 0.094, "refractive_index": 4.635, "tauc_gap_ev": 0.496, "bulk_modulus_gpa": 16.406, "shear_modulus_gpa": 7.538, "hse06_gap_between_levels_at_gamma_ev": 0.496, "failures": ["It gave no response to a field. Its gap in r²SCAN is under 0.25 eV, which is too narrow for a finite field."], "structure_from_the_learned_potential": {"cubic_cell_side_angstrom": 15.131, "positions_angstrom": {"Ge": [[12.392, 0.257, 0.498], [6.874, 5.379, 2.666], [5.824, 5.578, 11.568], [1.128, 2.685, 1.602], [1.543, 10.058, 6.73], [3.099, 11.99, 9.779], [7.854, 3.87, 14.404], [7.459, 7.167, 8.892], [4.316, 13.156, 1.163], [1.873, 3.182, 13.168], [9.367, 4.256, 10.773], [13.86, 6.207, 2.033], [5.567, 0.501, 9.082], [0.802, 10.955, 0.747], [10.318, 7.493, 1.565], [0.188, 6.435, 5.482], [1.836, 0.168, 9.386], [4.62, 3.43, 1.02], [1.122, 12.807, 4.037]], "Te": [[11.074, 11.082, 4.596], [10.918, 6.655, 14.272], [9.598, 4.18, 8.053], [4.306, 8.133, 12.237], [7.326, 12.927, 11.693], [6.614, 0.292, 3.918], [7.953, 0.954, 10.066], [5.828, 7.938, 3.011], [10.704, 0.209, 12.383], [0.667, 12.537, 6.605], [14.024, 10.36, 14.184], [1.094, 6.734, 3.017], [4.48, 2.275, 7.452], [11.927, 12.51, 6.801], [14.877, 10.831, 3.111], [3.978, 6.812, 5.363], [14.817, 1.977, 12.252], [10.207, 2.544, 4.45], [3.85, 0.314, 11.052], [3.11, 1.562, 14.872], [6.102, 14.228, 13.865], [14.425, 8.773, 6.286], [2.79, 0.082, 6.933], [9.649, 7.401, 7.471], [13.561, 6.151, 9.593], [11.676, 14.414, 9.731], [0.261, 2.227, 9.438], [9.061, 10.094, 8.208], [7.308, 13.037, 0.904], [3.477, 9.612, 5.014], [7.696, 2.146, 5.814], [3.792, 0.659, 3.608], [6.586, 4.705, 5.435], [3.439, 3.528, 3.335], [6.91, 11.552, 4.851], [8.009, 8.992, 4.338], [12.582, 10.395, 8.667], [2.057, 5.645, 7.086], [8.917, 9.712, 1.291], [2.638, 9.156, 0.51], [4.489, 5.767, 14.913], [2.905, 11.297, 12.441], [12.068, 4.442, 11.224], [11.922, 2.657, 8.587], [8.457, 6.802, 11.298], [13.739, 2.404, 0.071], [11.386, 11.817, 10.764], [9.15, 12.957, 3.921], [8.778, 14.032, 8.24], [9.838, 0.806, 0.123], [1.428, 4.959, 15.082], [12.461, 13.784, 2.505], [13.76, 6.083, 14.553], [3.716, 12.627, 3.879], [5.742, 5.216, 8.87], [13.112, 5.081, 5.637], [2.007, 6.729, 11.627], [14.934, 1.016, 6.184], [12.618, 13.607, 13.609], [9.774, 10.047, 13.671], [1.469, 13.471, 0.599], [3.14, 4.217, 11.113], [7.338, 10.289, 12.363], [9.392, 5.907, 3.39], [7.014, 2.396, 1.261], [6.007, 13.476, 7.683], [6.379, 9.511, 8.569], [7.289, 6.367, 14.893], [11.116, 12.16, 0.518], [13.343, 3.846, 3.13], [5.014, 10.682, 0.546], [6.566, 2.989, 12.337], [0.54, 13.107, 9.934], [12.921, 8.377, 11.07], [11.836, 0.976, 6.083], [0.388, 9.744, 11.848], [2.406, 9.463, 9.089], [0.383, 0.217, 3.557], [12.483, 8.254, 2.768], [1.211, 13.591, 12.808], [10.433, 3.635, 14.668]]}}, "structure_relaxed_by_dft": {"cubic_cell_side_angstrom": 15.2, "positions_angstrom": {"Ge": [[12.431, 0.18, 0.209], [7.008, 5.398, 2.519], [5.816, 5.463, 11.623], [1.3, 2.624, 1.682], [1.748, 9.995, 6.981], [3.061, 12.375, 10.031], [7.958, 4.013, 14.365], [7.739, 6.91, 9.024], [4.213, 12.987, 1.286], [1.965, 3.149, 13.243], [9.692, 4.078, 10.793], [13.944, 6.293, 2.026], [5.495, 0.647, 9.192], [0.628, 10.992, 0.981], [10.431, 7.698, 1.436], [0.422, 6.469, 5.468], [1.79, 0.38, 9.487], [4.676, 3.456, 0.964], [1.108, 12.789, 4.293]], "Te": [[10.794, 10.956, 4.5], [11.247, 7.071, 14.212], [9.789, 4.032, 8.024], [4.157, 8.189, 12.571], [7.387, 13.27, 11.998], [6.67, 0.111, 3.546], [7.898, 1.142, 10.091], [5.714, 7.93, 2.725], [10.954, 0.351, 11.955], [0.894, 12.481, 6.86], [13.944, 10.521, 14.397], [1.105, 6.985, 2.979], [4.435, 2.334, 7.455], [12.444, 12.312, 6.204], [14.895, 10.822, 3.427], [4.309, 7.091, 6.928], [14.893, 2.061, 12.333], [10.4, 2.608, 4.377], [3.805, 0.517, 11.183], [3.148, 1.483, 15.016], [5.941, 14.327, 14.129], [14.758, 8.554, 6.799], [2.775, 0.077, 6.999], [9.806, 7.163, 7.451], [13.695, 6.437, 9.604], [11.681, 14.673, 9.317], [0.321, 2.491, 9.501], [9.21, 9.885, 8.405], [7.188, 13.281, 1.239], [3.438, 9.13, 5.172], [7.912, 2.058, 5.661], [3.876, 0.471, 3.6], [6.868, 4.531, 5.245], [3.626, 3.419, 3.358], [6.67, 11.164, 5.354], [7.771, 8.769, 4.384], [12.522, 10.604, 8.461], [2.201, 5.136, 6.806], [8.885, 9.853, 1.092], [2.396, 9.223, 0.189], [4.447, 5.863, 14.904], [2.811, 11.627, 12.682], [12.392, 4.499, 11.169], [12.231, 2.765, 8.544], [8.723, 6.557, 11.415], [13.911, 2.29, 0.067], [10.991, 12.077, 10.277], [8.701, 12.761, 4.279], [8.57, 14.384, 8.078], [9.953, 1.004, 14.92], [1.505, 4.882, 15.179], [12.227, 13.664, 2.136], [13.915, 6.175, 14.614], [3.683, 12.577, 3.994], [6.002, 4.961, 8.89], [13.364, 5.171, 5.63], [1.931, 6.806, 11.746], [15.134, 1.102, 6.217], [12.639, 13.686, 13.288], [9.444, 9.933, 13.506], [1.396, 13.487, 0.791], [3.142, 4.331, 11.162], [7.034, 10.577, 12.309], [9.49, 6.009, 3.212], [7.212, 2.67, 1.307], [5.823, 13.576, 7.948], [6.486, 9.157, 8.643], [7.235, 6.482, 14.997], [10.781, 12.295, 0.057], [13.484, 3.92, 3.163], [4.832, 10.373, 0.822], [6.494, 2.923, 12.487], [0.446, 13.475, 10.226], [12.908, 8.64, 11.054], [12.034, 1.062, 6.035], [0.201, 9.933, 12.003], [2.546, 9.791, 9.428], [0.318, 0.058, 3.663], [12.552, 8.331, 2.823], [1.119, 13.853, 13.05], [10.565, 3.768, 14.493]]}}, "run_times": ["melt and quench on a learned NEP in LAMMPS, and an anneal on PET-MAD-S 1.6, 6 runs (100 atoms): 616 to 664 s each on 4 vCPUs (Intel Xeon).", "r²SCAN+rVV10 relaxation in VASP, 6 runs (100 atoms): 676 to 3,062 s each on 16 vCPUs (AMD EPYC, Intel Xeon).", "r²SCAN response to a field in VASP, with no result, 3 runs: 84 to 164 s each on 16 vCPUs (AMD EPYC, Intel Xeon).", "r²SCAN+rVV10 elastic constants in VASP, 6 runs (100 atoms): 1,076 to 1,647 s each on 16 vCPUs (AMD EPYC, Intel Xeon).", "HSE06 levels in VASP, 4 runs (100 atoms): 221 to 251 s each on 16 vCPUs (Intel Xeon).", "r²SCAN optical spectrum in VASP, 4 runs (100 atoms): 482 to 752 s each on 16 vCPUs (AMD EPYC, Intel Xeon).", "r²SCAN response to a field in VASP (100 atoms): 3,636 s on 16 vCPUs (AMD EPYC).", "r²SCAN+rVV10 force constants in VASP (100 atoms): 693 s on 16 vCPUs (Intel Xeon)."]}